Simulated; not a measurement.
{"formula": "Pd2AuIn2", "space_group": "P4/mbm", "property": "optical response and colour of a metal", "method": {"name": "r²SCAN", "program": "dft", "known_error": "In our tests on 21 metals, its reflectance near 633 nm missed the measured one by 4 percentage points in the median, but by 19 to 28 in copper, TiN and AuAl₂, and in an earlier test by 38 in VN."}, "notes": ["The spectrum is that of independent particles, without local fields or spin–orbit coupling. The free electrons' damping isn't calculated, but taken as 0.1 eV. The transitions between bands are smeared by 0.1 eV, and their lifetimes, which would smooth peaks and dips, are left out.", "A reflectance is a flat surface's at normal incidence, and the colour is that of its mirror reflection in daylight. They and ε are means over polarisations. The film is free-standing and has that mean ε, and the sunlight is AM1.5G. The sphere is far smaller than the wavelength, and a value for a range is a mean over photon energy.", "r²SCAN puts the filled d bands of Au too high, so any transitions from them begin too low, in a true metal by some tenths of an eV.", "The lowest plasmon is taken as the first energy at which ε₁ rises through zero with an ε₂ under 2, or under 5 if that zero is sharp. The strongest peak of energy loss can lie far higher. Over 8 eV ε₁ often grazes zero, so the plasmon can be many eV wide, and another zero could have counted. Its energy hasn't been tested against measurement."], "caution": "The crystal's structure or ground state is in some doubt; see the notes after the results.", "values": {"unscreened_plasma_energy_of_free_electrons_eV": 5.92, "least_unscreened_plasma_energy_over_polarisations_eV": 5.77, "polarisation_of_plasmon_and_onset": "none, as they are those of the mean ε", "lowest_plasmon_eV": 10.67, "interband_onset_eV": null, "reflectance_percent": {"450 nm": 57, "550 nm": 58, "633 nm": 59, "650 nm": 59}, "permittivity_at_633_nm": {"ε1": -4.6, "ε2": 18}, "interband_ε2": {"0.5 eV": 75, "0.75 eV": 37, "1 eV": 19, "1.25 eV": 12, "1.5 eV": 12, "2 eV": 17, "3 eV": 9.4, "5 eV": 6.4}, "plasmonic_quality_−ε1/ε2_at_633_nm": 0.26, "colour_CIELAB": {"L*": 81, "a*": 0, "b*": 2, "C*": 2}, "sunlight_absorbed_by_an_opaque_piece_percent": 34, "daylight_through_a_10_nm_film_percent": 26, "width_of_hyperbolic_range_eV": 0.0, "absorption_of_a_small_sphere_in_water_um2_per_um3": {"400 to 700 nm": 19, "700 to 1350 nm": 6.4}, "mean_interband_ε2_from_800_to_2500_nm": 26}, "structure": {"cell": {"a": 7.393, "c": 3.33}, "sites": [["Pd", "4g", 0.1387, 0.6387, 0], ["Au", "2a", 0, 0, 0], ["In", "4h", 0.3389, 0.8389, 0.5]], "relaxed_in": "r²SCAN", "starting_structure": "a calculated one from the Alexandria database"}, "ground_state": {"method": "r²SCAN", "program": "dft", "energy_above_hull_meV_per_atom": 39, "magnetic_order": "none"}, "notes_on_the_results": {"notes": ["The free electrons' plasma energy is 5.92 eV (5.8 across c and 6.2 along c). The mean ε₁ first rises through zero at 4.51 eV, but with an ε₂ of 6.3 that is too damped to count as a plasmon. The lowest zero that is sharp, or has little loss, is the plasmon at 10.67 eV.", "Up to 8 eV, the mean ε₂ of the transitions between bands has a local peak of 20 at 1.8 eV. It is already over 1 at 0.3 eV, the lowest energy that is looked at, so no onset is given. A clear window, in which it stays under 1 just above the plasmon, is looked for only where the plasmon lies under 5 eV.", "At 633 nm, by axis, ε is −1.1 + 19i across c and −12 + 14i along c. Depending on the polarisation, it reflects 54% across c and 68% along c, a contrast of 14 points.", "Between 0.5 and 5 eV, a small sphere of it in water absorbs with its most prominent peak at 1.48 eV, where its cross-section for each volume is 13 μm² per μm³ and ε is −5.2 + 12i for the polarisation that absorbs most. By 5 eV that cross-section has risen further, to 68. The sphere's plasmon needs ε₁ near −3.5 and a small ε₂.", "From 4.25 eV to 4.79 eV, ε₁ is negative for one polarisation and positive for another, and that is the widest of several such stretches. But to count as hyperbolic it has to be larger in size than ε₂ in both, and no such range is 0.05 eV wide. Within that stretch it comes nearest at 4.41 eV, where ε is −0.60 + 6.2i across c and 0.62 + 6.2i along c.", "The remaining notes are on the crystal's structure and ground state.", "Another structure of this formula, one from Alexandria in space group Cmc2_1, lies 8 meV per atom below the crystal."]}, "run_times": {"this_property": ["r²SCAN single point with independent-particle optics (10 atoms, 350 k-points, 175-point k-mesh for the optics, 156 bands, k·p interpolation between the k-points): 2.7 min on 4 vCPUs (Intel Xeon)."]}}